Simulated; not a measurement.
{"formula": "SrAg2F6", "space_group": "P2_1/m", "property": "magnetic ground state among collinear orders", "method": {"name": "r²SCAN", "program": "dft", "known_error": "On insulators without a U in our tests, it told rightly whether a magnet has a net moment or is an antiferromagnet in 124 of 135, missed measured ordered moments by 0.4 μB on average, and gave an order to 9 of 22 that really have none. Its competing phases and elements may have used any of our builds. Put on one zero, their energies agreed within 0.13 meV per atom in nine of ten, but about one magnetic run in fifty ended in another state."}, "notes": ["The moments are spins alone, and a site's is that within a sphere whose radius is about 0.4 of its atom's shortest bond.", "A label such as F4 counts that element's sites, in the structure's order."], "caution": "Some of these results are doubtful; see the notes after them.", "structure": {"cell": {"a": 4.004, "b": 11.922, "c": 5.651, "beta": 98.4}, "sites": [["Ag", "4f", 0.2285, 0.0891, 0.2034], ["Sr", "2e", 0.7296, 0.25, 0.6839], ["F", "2e", 0.1778, 0.25, 0.3936], ["F", "2e", 0.2754, 0.25, 0.9208], ["F", "4f", 0.2196, 0.5781, 0.0529], ["F", "4f", 0.313, 0.5839, 0.5793]], "relaxed_in": "r²SCAN", "starting_structure": "a calculated one from the Alexandria database"}, "values": {"magnetic_order": "antiferromagnetic", "kind_of_order_is_decided_in_this_method": true, "net_moment_μB_per_formula_unit": 0.0, "site_moments_μB": {"Ag": [0.52, -0.52], "F4": [0.14, -0.14]}}, "ground_state": {"method": "r²SCAN", "program": "dft", "energy_above_hull_meV_per_atom": 66}, "notes_on_the_results": {"notes": ["By their coarse meshes of k-points, the list's energies can be several meV off.", "The runs in the list of orders had another structure, spin state or filling of the orbitals than the ground state, so their energies don't measure the coupling of its spins.", "The crystal's relaxation began in space group P-31m with 9 atoms in the primitive cell, and didn't keep that symmetry.", "Spins are opposed in all of the Ag–Ag pairs at 3.45 Å and in all at 3.84 Å. The spins form alternating (010) layers, 2.1 to 3.8 Å apart.", "This is the lowest state found from 22 collinear starts. The list's distances and energies, per Ag, are from rougher runs with fewer k-points, on one structure from earlier in the search, far from the final one. With the two compared states relaxed and with the full k-points, this state lies 32 meV per Ag below parallel spins. The list leaves out further states, from +19.5 up.", "This order ends lower than in the list, after a relaxation that strains the crystal by up to 36.2% and shifts atoms by up to 1.29 Å.", "Parallel spins gain 261 meV per Ag by a distortion that changes the crystal's symmetry, to which an opposed order led, and the comparison allows for that.", "Without a U, the gap in r²SCAN of a compound with moments on an open d shell can be several times too narrow."]}}